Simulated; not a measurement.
{"formula": "Ag6TeO6", "space_group": "R-3", "property": "relaxed structure and formation energy", "method": {"name": "r²SCAN", "program": "dft", "known_error": "On oxides and halides in our tests, it missed measured formation enthalpies by 0.07 eV per atom and volumes by 1% on average. Its competing phases and elements may have used one too. Put on one zero, their energies agreed within 0.13 meV per atom in nine of ten, but about one magnetic run in fifty ended in another state."}, "notes": ["A learned potential took the relaxation's first steps, and DFT finished it. No distortion of lower symmetry was looked for, except any that an order of spins or orbitals brings, so the crystal may be unstable against one.", "The values with spin–orbit coupling rest on a further run, with no atom moved. All the others leave it out.", "The hull is built from a list of measured and predicted phases of these elements, in the same method. Most of those were relaxed by a learned potential and then loosely by DFT, which in a few left the potential's cell as it was.", "In our tests the cohesive energies of 22 transition metals missed by 0.4 eV per atom on average, and a compound carries its elements' errors in proportion.", "The formation energy is relative to fcc Ag, trigonal Te and O₂ molecules.", "Our list of phases has no other structure of this formula, so none was compared.", "r²SCAN puts Cu's and Ag's filled d levels too high, so such a compound's gap is typically 0.8 to 1.5 eV too narrow, and can close."], "caution": "Some of these results are doubtful; see the notes after them.", "values": {"formation_energy_eV_per_atom": -0.48, "energy_above_hull_meV_per_atom": 0, "cohesive_energy_eV_per_atom": 3.29, "band_gap_eV": 0.43, "gap_is_direct": false, "least_direct_gap_eV": 0.97, "density_g_per_cm3": 7.78, "volume_Å3_per_atom": 14.29, "magnetic_order": "none", "formation_energy_with_spin_orbit_eV_per_atom": -0.473, "band_gap_with_spin_orbit_eV": 0.42, "least_direct_gap_with_spin_orbit_eV": 0.95, "dimensions_of_bonding": 3, "is_polar": false, "nearest_neighbours_Å": {"Te–O": 1.95, "Ag–O": 2.17}, "neighbours": {"Ag": "4 O (2 at 2.17 to 2.20 and 2 at 2.74 to 2.86 Å, the nearest two 169° apart) and 5 Ag (1 at 2.90, 2 at 2.96 and 2 at 3.03 Å) [1 more O at 3.12 Å]", "Te": "6 O at 1.95 Å [TeO₆ octahedron]", "O": "1 Te at 1.95 Å and 4 Ag (2 at 2.17 to 2.20 and 2 at 2.74 to 2.86 Å)"}, "lowest_mixture_of_other_formulas": [{"formula": "Ag5TeO6", "space_group": "R-3c", "share_of_atoms": 0.808, "formation_energy_eV_per_atom": -0.485, "structure_is_by_analogy": true}, {"formula": "Ag13O6Te", "space_group": "Fm-3c", "share_of_atoms": 0.192, "formation_energy_eV_per_atom": -0.331, "structure_is_by_analogy": true}], "energy_above_that_mixture_meV_per_atom": -25}, "structure": {"cell": {"a": 10.262, "c": 6.113}, "sites": [["Ag", "18f", 0.0878, 0.277, 0.6272], ["Te", "3a", 0, 0, 0], ["O", "18f", 0.0869, 0.1768, 0.1897]], "relaxed_in": "r²SCAN", "before_relaxation": {"source": "a guess, made by putting other elements into another crystal's structure, and relaxing or resizing it with learned potentials", "space_group": "R-3", "cell": {"a": 9.057, "c": 7.8}, "sites": [["Ag", "18f", 0.0575, 0.2322, 0.6436], ["Te", "3a", 0, 0, 0], ["O", "18f", 0.0761, 0.2012, 0.149]]}}, "notes_on_the_results": {"notes": ["With a gap as narrow as this crystal's, r²SCAN can put the wrong valley lowest, as it does in Ge.", "The crystal's relaxation moved far from the starting structure.", "Through its 4 O, Ag shares edges with 3 Ag and 1 Te, and corners with 6 Ag (Ag–O–Ag 88 to 130°) and 2 Te. Through its 6 O, Te shares edges with 6 Ag, and corners with 12 Ag.", "No lower state came from starting with parallel or opposed spins.", "The band gap is indirect, from a point near k = (0.52, 0.25, 0.14) to Γ. The least direct gap lies at Γ. Here k is in the reciprocal axes of the conventional cell."]}, "run_times": {"relaxation_and_ground_state": ["The learned potential PET-MAD, first guess at the structure, which DFT may not use (13 atoms): 16 s on 4 vCPUs (Intel Xeon).", "r²SCAN single point, 5 runs (13 atoms): from 7 s (4×4×4 k-mesh, light settings) to 26 s (6×6×6 k-mesh) on 4 vCPUs (AMD EPYC), summing to 67 s.", "r²SCAN relaxation, 2 runs (13 atoms, 5×5×5 k-mesh): 6 s (2 steps) and 15 s (14 steps) on 16 vCPUs (AMD EPYC).", "r²SCAN single point with band energies (13 atoms, 5×5×5 k-mesh, bands at 149 k-points): 11 s on 16 vCPUs (AMD EPYC).", "r²SCAN single point with band energies, 2 runs (13 atoms, 5×5×5 k-mesh): 19 s (bands at 32 k-points) and 19 s (bands at 19 k-points) on 4 vCPUs (AMD EPYC).", "r²SCAN+SOC single point with band energies (13 atoms, 4×4×4 k-mesh, bands at 9 k-points): 12 s on 16 vCPUs (AMD EPYC).", "Together these used 20 vCPU-minutes."]}}